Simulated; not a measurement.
{"material": "amorphous SiO₂/largely crystalline HfO₂ with an oxide layer of Gd, at 10.9×10¹⁴ cations/cm²", "family": "thinner and thicker dipole layers between amorphous silica and largely crystalline hafnia", "design": {"dopant": "Gd", "codopant": null, "share": 50, "cations": 12}, "added_cations_1e14_per_cm2": {"Gd": 10.88}, "method": "Learned potentials made this structure. NEP89 quenched the two films, and PET-MAD relaxed them, and then, with every mass set to 25 u, melted the middle of the stack at 5000 K, held it at 3200 K for 4.5 ps, cooled it to 1400 K in 9 ps and then to 100 K, and relaxed it. r²SCAN in VASP at 420 eV (PAW, Γ point, dipole correction) then relaxed it for up to 12 steps, towards 0.12 eV/Å. Atoms tagged 0 stayed where the potentials put them, and those tagged 2 moved as one body. A threshold shift is the vacuum step of a blank, which is the same stack with a layer of HfO₂, less this stack's. The learned potential is poor for open 4f shells, so it melted Y in place of Gd, and only the DFT relaxation tells the two apart. There Gd is trivalent, with its 4f electrons held in the core, so their levels are left out of the gap. Our DFT code has no PAW file of Eu, Gd or Yb with 4f in the core, so VASP calculated these cells. The undoped ones are our DFT code's. The blank's layer has as many cations as this one. What HSE06 adds to the blank is taken from a blank with eight. No cell was tested for whether bonds still join the silica to the hafnia.", "check_against_measurements": "At this dose the method failed its check. With La, Al and Y, mean shifts from the blank were 0.37 V off, where predicting no shift gives 0.29, though the three came out in the measured order. From the stack with no layer, which wasn't the check's zero, they were 0.20 V off. The measured values were interpolated or scaled from other doses, and the other elements and quantities are unchecked at this one. Measured with Gd alone, in other stacks: about −0.35 V from a cap of unknown dose, though +0.11 V without the gate's silicon overlayer (Caraveo-Frescas et al., Applied Physics Letters, 2012).", "limits": "There is no silicon channel, gate metal or fixed charge, and the layer was put at the interface by hand. The potentials have no explicit long-range electrostatics. PET-MAD's energies favour large dipoles more than r²SCAN's do, so it probably exaggerates differences between layers. The slab's free faces can set its gap. The melt's height is fixed by an assumed volume for each oxide, which the added thickness mostly repeats.", "note": "This is one small glass. Its step scatters from glass to glass by 0.6 to 1.2 V, depending on the layer, so only the mean of many is a prediction. A state's shares are of its weight inside VASP's PAW spheres, and another division would give other shares.", "zero_of_the_shifts": "The blank only adds HfO₂ to HfO₂, which should shift nothing, yet its vacuum step lies 0.41 ± 0.05 V from that of the stack with no layer, for an unknown cause. So the zero of these shifts is unsure by about that much, and those from the blank were mostly more negative than the measured ones.", "threshold_shift_of_all_cells_V": {"mean": -0.701, "standard_error": 0.078, "cells": 128, "mean_from_the_stack_with_no_layer": -0.291}, "r2SCAN": {"vacuum_step_hafnia_less_silica_eV": -0.855, "slab_gap_eV": 4.155, "highest_filled_state_shares": {"Si": 0.0, "O": 0.91, "Hf": 0.0, "Gd": 0.08}, "lowest_empty_state_shares": {"Si": 0.0, "O": 0.14, "Hf": 0.84, "Gd": 0.02}, "threshold_shift_V": -0.967, "largest_force_left_eV_per_angstrom": 0.086, "dopants": {"Gd": {"effective_coordination_number": 5.28, "oxygen_bond_angstrom": 2.28, "share_of_its_oxygens_on_Si": 0.37, "share_of_its_oxygens_on_Hf": 0.58}}, "Si_O_Si_bridges": 41, "oxygens_on_one_Si": 15, "O_O_bonds": 0}, "structure_from_the_learned_potentials": {"cell_angstrom": [10.5, 10.5, 31.0], "elements": "Si Si Si O O O O O Si O O O O O O O O O Si O Si O O O Si O O O O O Si O Si O O Si Si O Si Si Si O O O Si O O O Si O O Si O Si Si O O O O O O O O Si O O O Si Si O Si Si Hf O O Hf Hf O Hf O O O O O O Hf O Hf O Hf Hf O O Hf Hf O O O O Hf O O Hf O O O O Hf Hf Hf O Hf O O O O O Hf O O O O O Hf O Hf Hf O Hf O O O Hf O Hf O O O O O Hf O O O O O O O O Gd O Gd Gd Gd O Gd O O Gd O O O O Gd Gd Gd O O Gd Gd O O Gd O", "tags": "101000110010010110110100101010110101100011110110011011010001100101011000122122212221121222221212122211121121112211112121112121221111222221211121111111111111111111111111111111", "positions_angstrom": [[5.6, 9.492, 10.839], [5.356, 6.507, 6.102], [5.604, 1.459, 9.376], [4.18, 5.397, 5.941], [1.628, 4.806, 5.869], [1.114, 8.47, 8.036], [4.817, 2.064, 10.664], [1.827, 3.901, 14.171], [8.049, 5.33, 6.314], [6.78, 2.412, 8.766], [8.507, 5.935, 14.887], [6.089, 2.103, 6.25], [2.906, 4.525, 8.165], [3.573, 2.093, 12.691], [0.042, 10.028, 6.237], [7.924, 10.306, 14.448], [4.578, 5.886, 13.07], [6.75, 5.894, 5.508], [2.875, 5.586, 9.401], [6.459, 9.312, 12.215], [1.043, 8.726, 6.444], [5.445, 8.076, 10.053], [2.514, 9.02, 5.884], [9.442, 9.755, 8.57], [0.828, 1.82, 9.681], [4.476, 9.098, 7.788], [4.144, 10.119, 11.188], [7.927, 3.803, 6.822], [2.058, 0.288, 12.339], [8.487, 1.21, 7.019], [0.284, 4.746, 10.599], [2.33, 1.372, 10.107], [0.017, 8.71, 9.194], [0.274, 4.872, 12.189], [3.513, 2.834, 6.228], [3.384, 1.067, 11.342], [9.584, 0.91, 12.168], [0.571, 7.324, 5.783], [4.574, 1.642, 6.601], [4.758, 7.742, 8.622], [4.665, 2.048, 14.012], [10.192, 1.281, 10.725], [6.283, 0.046, 9.802], [5.311, 3.487, 14.028], [0.358, 5.767, 6.222], [0.838, 3.406, 9.908], [0.863, 9.116, 10.52], [5.62, 6.753, 7.684], [9.351, 6.058, 8.748], [1.425, 5.869, 10.164], [9.292, 4.974, 9.941], [4.083, 9.208, 6.207], [3.743, 5.104, 10.661], [5.397, 8.48, 16.226], [9.804, 0.37, 7.441], [9.595, 7.441, 9.531], [4.896, 7.964, 5.483], [0.142, 5.61, 7.843], [4.504, 1.344, 8.206], [7.97, 0.9, 12.097], [2.257, 6.274, 14.917], [0.369, 1.413, 8.146], [4.37, 0.25, 5.783], [1.911, 4.799, 15.509], [9.456, 5.36, 5.487], [8.386, 3.029, 15.55], [3.315, 7.041, 8.788], [1.148, 9.417, 12.1], [7.013, 0.054, 13.138], [8.207, 6.273, 7.634], [3.06, 4.377, 6.542], [7.349, 2.369, 7.23], [9.539, 7.637, 19.814], [9.714, 5.1, 25.461], [6.218, 7.907, 25.516], [0.691, 5.266, 18.231], [0.968, 9.058, 25.086], [9.716, 10.35, 25.462], [7.965, 3.807, 25.09], [9.764, 1.128, 21.864], [0.966, 7.588, 23.695], [0.965, 5.063, 23.503], [2.715, 5.1, 25.457], [2.43, 6.31, 18.375], [8.102, 1.119, 19.835], [2.716, 1.224, 23.987], [9.61, 9.134, 21.306], [7.968, 9.057, 25.09], [6.213, 2.657, 25.517], [6.215, 1.221, 23.992], [0.966, 3.808, 25.085], [7.964, 2.336, 23.704], [5.936, 3.654, 21.374], [2.717, 6.474, 23.987], [9.653, 2.43, 20.109], [4.475, 10.313, 23.504], [5.742, 0.936, 13.564], [2.717, 7.91, 25.512], [4.472, 5.064, 23.505], [4.467, 3.808, 25.087], [6.867, 9.35, 20.237], [2.732, 6.182, 21.808], [8.005, 10.425, 21.454], [7.967, 7.587, 23.701], [5.141, 4.962, 19.184], [6.26, 1.512, 17.566], [7.965, 5.06, 23.507], [4.273, 5.526, 17.55], [2.342, 7.443, 20.183], [0.936, 10.285, 21.222], [4.469, 7.588, 23.699], [9.714, 1.222, 23.99], [0.644, 6.219, 20.224], [8.734, 8.848, 18.28], [8.667, 6.42, 21.056], [6.274, 6.197, 21.92], [7.966, 10.311, 23.507], [9.075, 1.21, 15.377], [6.216, 5.098, 25.464], [2.578, 9.09, 21.338], [2.49, 9.831, 17.272], [8.2, 3.778, 19.436], [0.965, 10.313, 23.503], [7.32, 10.385, 18.396], [9.719, 7.909, 25.513], [4.453, 2.128, 21.198], [4.47, 9.058, 25.088], [0.964, 2.337, 23.696], [7.774, 4.696, 21.345], [3.317, 3.754, 20.92], [6.128, 0.879, 21.921], [0.552, 0.926, 19.62], [6.218, 6.471, 23.991], [4.467, 2.338, 23.698], [9.716, 6.472, 23.989], [6.217, 10.348, 25.466], [2.718, 10.35, 25.456], [8.844, 0.724, 17.265], [2.714, 2.66, 25.511], [9.607, 3.74, 21.636], [4.653, 5.406, 21.105], [2.702, 1.22, 21.892], [9.717, 2.659, 25.514], [0.838, 8.734, 19.512], [5.752, 9.35, 17.571], [0.472, 4.833, 16.27], [3.701, 1.635, 15.238], [4.322, 7.286, 16.578], [5.907, 4.886, 16.544], [4.754, 9.468, 21.115], [0.638, 3.63, 19.319], [2.48, 6.019, 12.67], [4.224, 0.56, 17.22], [9.166, 4.326, 13.718], [0.282, 8.522, 16.113], [6.287, 5.722, 14.522], [9.966, 1.984, 13.361], [1.802, 8.201, 12.929], [2.401, 8.394, 15.561], [9.535, 6.35, 18.121], [2.962, 4.297, 16.656], [4.445, 0.783, 19.728], [10.195, 9.967, 12.668], [0.4, 10.123, 17.699], [5.374, 4.184, 11.896], [1.705, 1.756, 14.116], [7.307, 4.67, 12.724], [6.703, 7.782, 15.611], [1.297, 4.415, 21.423], [7.201, 3.419, 17.471], [4.349, 7.41, 20.192], [4.46, 9.485, 15.382], [8.915, 7.491, 16.286], [0.519, 0.983, 15.72]]}, "structure_after_r2SCAN": {"cell_angstrom": [10.5, 10.5, 31.0], "elements": "Si Si Si O O O O O Si O O O O O O O O O Si O Si O O O Si O O O O O Si O Si O O Si Si O Si Si Si O O O Si O O O Si O O Si O Si Si O O O O O O O O Si O O O Si Si O Si Si Hf O O Hf Hf O Hf O O O O O O Hf O Hf O Hf Hf O O Hf Hf O O O O Hf O O Hf O O O O Hf Hf Hf O Hf O O O O O Hf O O O O O Hf O Hf Hf O Hf O O O Hf O Hf O O O O O Hf O O O O O O O O Gd O Gd Gd Gd O Gd O O Gd O O O O Gd Gd Gd O O Gd Gd O O Gd O", "tags": "101000110010010110110100101010110101100011110110011011010001100101011000122122212221121222221212122211121121112211112121112121221111222221211121111111111111111111111111111111", "positions_angstrom": [[5.595, 9.452, 10.826], [5.356, 6.507, 6.102], [5.611, 1.433, 9.37], [4.18, 5.397, 5.941], [1.628, 4.806, 5.869], [1.114, 8.47, 8.036], [4.794, 1.991, 10.654], [1.82, 3.815, 14.046], [8.049, 5.33, 6.314], [6.78, 2.412, 8.766], [8.339, 5.866, 14.886], [6.089, 2.103, 6.25], [2.906, 4.525, 8.165], [3.58, 2.023, 12.678], [0.042, 10.028, 6.237], [7.907, 10.186, 14.421], [4.423, 5.738, 13.092], [6.75, 5.894, 5.508], [2.853, 5.588, 9.394], [6.438, 9.232, 12.197], [1.043, 8.726, 6.444], [5.458, 8.04, 10.042], [2.514, 9.02, 5.884], [9.442, 9.755, 8.57], [0.805, 1.797, 9.689], [4.476, 9.098, 7.788], [4.129, 10.057, 11.171], [7.927, 3.803, 6.822], [2.045, 0.218, 12.328], [8.487, 1.21, 7.019], [0.242, 4.713, 10.577], [2.299, 1.336, 10.122], [0.017, 8.71, 9.194], [0.178, 4.833, 12.16], [3.513, 2.834, 6.228], [3.362, 1.0, 11.339], [9.504, 0.868, 12.14], [0.571, 7.324, 5.783], [4.574, 1.642, 6.601], [4.758, 7.742, 8.622], [4.619, 1.943, 14.033], [10.141, 1.274, 10.715], [6.277, 0.011, 9.784], [5.31, 3.362, 14.084], [0.358, 5.767, 6.222], [0.822, 3.382, 9.901], [0.881, 9.114, 10.492], [5.62, 6.753, 7.684], [9.351, 6.058, 8.748], [1.387, 5.841, 10.149], [9.26, 4.945, 9.903], [4.083, 9.208, 6.207], [3.71, 5.085, 10.638], [5.096, 8.409, 16.102], [9.804, 0.37, 7.441], [9.6, 7.436, 9.534], [4.896, 7.964, 5.483], [0.142, 5.61, 7.843], [4.504, 1.344, 8.206], [7.888, 0.837, 12.08], [1.959, 6.175, 14.884], [0.369, 1.413, 8.146], [4.37, 0.25, 5.783], [1.807, 4.655, 15.433], [9.456, 5.36, 5.487], [8.208, 2.933, 15.496], [3.315, 7.041, 8.788], [1.104, 9.378, 12.08], [6.967, -0.038, 13.139], [8.207, 6.273, 7.634], [3.06, 4.377, 6.542], [7.349, 2.369, 7.23], [9.2, 7.46, 19.685], [9.353, 4.865, 25.347], [5.857, 7.672, 25.402], [0.311, 5.086, 18.108], [0.607, 8.823, 24.972], [9.355, 10.115, 25.348], [7.604, 3.572, 24.976], [9.4, 0.897, 21.784], [0.605, 7.353, 23.581], [0.604, 4.829, 23.389], [2.354, 4.865, 25.343], [2.063, 6.082, 18.241], [7.782, 0.924, 19.773], [2.355, 0.989, 23.873], [9.269, 8.914, 21.202], [7.607, 8.822, 24.976], [5.852, 2.422, 25.403], [5.854, 0.986, 23.878], [0.604, 3.573, 24.971], [7.603, 2.101, 23.59], [5.593, 3.44, 21.322], [2.356, 6.239, 23.873], [9.305, 2.23, 20.052], [4.113, 10.078, 23.39], [5.688, 0.808, 13.611], [2.356, 7.675, 25.398], [4.11, 4.829, 23.391], [4.105, 3.573, 24.973], [6.549, 9.167, 20.102], [2.39, 5.975, 21.689], [7.669, 10.199, 21.354], [7.606, 7.352, 23.587], [4.826, 4.708, 19.144], [5.991, 1.384, 17.536], [7.604, 4.826, 23.393], [4.038, 5.478, 17.554], [1.991, 7.224, 20.056], [0.602, 10.057, 21.165], [4.108, 7.353, 23.585], [9.353, 0.987, 23.876], [0.286, 6.025, 20.099], [8.461, 8.748, 18.207], [8.283, 6.209, 20.862], [5.909, 5.997, 21.819], [7.604, 10.077, 23.393], [8.969, 1.155, 15.363], [5.854, 4.863, 25.35], [2.222, 8.833, 21.248], [2.248, 9.614, 17.299], [7.863, 3.581, 19.389], [0.603, 10.078, 23.389], [7.038, 10.265, 18.302], [9.358, 7.674, 25.399], [4.132, 1.916, 21.139], [4.109, 8.823, 24.974], [0.603, 2.102, 23.582], [7.415, 4.498, 21.244], [2.995, 3.521, 20.842], [5.794, 0.654, 21.825], [0.254, 0.766, 19.629], [5.856, 6.236, 23.877], [4.106, 2.103, 23.584], [9.354, 6.238, 23.875], [5.856, 10.113, 25.352], [2.356, 10.115, 25.342], [8.575, 0.635, 17.2], [2.353, 2.425, 25.397], [9.232, 3.527, 21.565], [4.299, 5.17, 21.024], [2.367, 0.972, 21.796], [9.355, 2.424, 25.4], [0.502, 8.537, 19.43], [5.493, 9.25, 17.451], [0.368, 4.501, 16.188], [3.606, 1.563, 15.226], [4.067, 7.201, 16.514], [5.717, 4.923, 16.596], [4.413, 9.243, 21.025], [0.218, 3.447, 19.186], [2.344, 5.928, 12.643], [3.926, 0.466, 17.23], [9.046, 4.272, 13.706], [-0.005, 8.557, 15.965], [6.109, 5.632, 14.527], [9.863, 1.91, 13.358], [1.68, 8.139, 12.919], [2.123, 8.303, 15.466], [9.241, 6.25, 17.934], [2.952, 4.206, 16.493], [4.12, 0.592, 19.658], [10.141, 9.929, 12.603], [0.156, 10.022, 17.683], [5.281, 4.069, 11.888], [1.62, 1.67, 14.109], [7.206, 4.63, 12.67], [6.403, 7.77, 15.43], [0.956, 4.191, 21.298], [6.932, 3.314, 17.393], [3.985, 7.154, 19.986], [4.142, 9.412, 15.281], [8.606, 7.56, 16.145], [0.393, 1.001, 15.77]]}, "run_times": ["melt and quench of 2 cells with the learned potential PET-MAD, 64 runs (174 atoms): 2,160 to 6,438 s each on 4 vCPUs (AMD EPYC, Intel Xeon).", "r²SCAN relaxation in VASP, 128 runs (174 atoms): 1,332 to 7,507 s each on 16 vCPUs (AMD EPYC, Intel Xeon).", "HSE06 single point in VASP, 4 runs (174 atoms): 1,498 to 1,744 s each on 16 vCPUs (AMD EPYC)."]}